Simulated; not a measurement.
{"formula": "C12H24Cl2CuN4O18Sr2", "space_group": "P-1", "property": "Bader charges", "method": {"name": "r²SCAN+rVV10, with Bader's analysis of the density", "program": "our DFT code", "known_error": "In our tests on over 100 crystals, our DFT code's and VASP's mean charges of an element differed by 0.01 e in the median, and by about 0.3 e at most, in perchlorates, where our DFT code's match a calculation with all the electrons."}, "notes": ["Sites are numbered by element in the order of the structure's list, and are given only where an element's atoms differ by 0.05 e or more.", "A Bader charge is not an oxidation state: in a salt it's usually smaller, and in an alloy it also counts how the atoms share the space.", "Our own script averages the atoms' charges, and gives any maximum of the density on a bond between two like atoms of a non-metal or metalloid to those atoms.", "The remaining notes are on the crystal's structure and ground state.", "r²SCAN binds monovalent Cu in oxides too weakly against divalent Cu and the metal, by about 0.1 eV for each Cu atom in our test against measurement. So it makes Cu₂O unstable against CuO and Cu, though the real one is stable. r²SCAN binds monovalent Cu in halides too weakly against divalent Cu and the metal, by 0.3 to 0.5 eV for each Cu atom in our tests against measurement. So it makes the real CuCl, CuBr and CuI unstable, and halides with less Cu too stable.", "Without a U, the gap in r²SCAN+rVV10 of a compound with moments on an open d shell can be several times too narrow.", "r²SCAN+rVV10 can choose the wrong magnetic order, or give one to a crystal that really has none."], "caution": "The crystal's structure or ground state is in some doubt; see the notes after the results.", "structure": {"cell": {"a": 6.581, "b": 7.536, "c": 13.238, "alpha": 82.24, "beta": 80.1, "gamma": 80.64}, "sites": [["Sr", "2i", 0.2632, 0.1133, 0.4014], ["Cu", "1a", 0, 0, 0], ["C", "2i", 0.0108, 0.9443, 0.2091], ["C", "2i", 0.1594, 0.1537, 0.8064], ["C", "2i", 0.2761, 0.2347, 0.6146], ["C", "2i", 0.2828, 0.245, 0.7272], ["C", "2i", 0.3397, 0.2293, 0.9245], ["C", "2i", 0.4562, 0.3271, 0.8444], ["O", "2i", 0.034, 0.9651, 0.2974], ["O", "2i", 0.1146, 0.4431, 0.1244], ["O", "2i", 0.1352, 0.4247, 0.3248], ["O", "2i", 0.1234, 0.0009, 0.1255], ["O", "2i", 0.14, 0.8147, 0.5054], ["O", "2i", 0.1618, 0.3519, 0.5655], ["O", "2i", 0.398, 0.1057, 0.577], ["O", "2i", 0.4228, 0.0985, 0.2149], ["O", "2i", 0.406, 0.6969, 0.6462], ["N", "2i", 0.1889, 0.1483, 0.9046], ["N", "2i", 0.4267, 0.3369, 0.7469], ["H", "2i", -0.0022, 0.3931, 0.1081], ["H", "2i", 0.0229, 0.5054, 0.3612], ["H", "2i", 0.1137, 0.7227, 0.4667], ["H", "2i", 0.1559, 0.5281, 0.0649], ["H", "2i", 0.1228, 0.4445, 0.2512], ["H", "2i", 0.2374, 0.7546, 0.5522], ["H", "2i", 0.3182, 0.0785, 0.175], ["H", "2i", 0.3647, 0.2221, 1.0037], ["H", "2i", 0.3182, 0.741, 0.7066], ["H", "2i", 0.4262, 0.6002, 0.1393], ["H", "2i", 0.4898, 0.8225, 0.8312], ["H", "2i", 0.5497, 0.4313, 0.3317], ["Cl", "2i", 0.2614, 0.7022, 0.9339]], "relaxed_in": "r²SCAN+rVV10", "starting_structure": "a measured one from the Crystallography Open Database"}, "values": {"mean_charges_e": {"Sr": 1.72, "Cu": 1.19, "C": 0.98, "O": -1.26, "N": -1.29, "H": 0.54, "Cl": -0.74}, "charges_of_unlike_sites_e": {"C1": 1.75, "C2": 0.54, "C3": 1.82, "C4": 0.58, "C5": 0.57, "C6": 0.61, "O1": -1.26, "O2": -1.24, "O3": -1.3, "O4": -1.22, "O5": -1.26, "O6": -1.27, "O7": -1.29, "O8": -1.27, "O9": -1.21, "H1": 0.6, "H2": 0.63, "H3": 0.62, "H4": 0.6, "H5": 0.64, "H6": 0.64, "H7": 0.63, "H8": 0.14, "H9": 0.59, "H10": 0.13, "H11": 0.6, "H12": 0.63}, "mean_basin_volumes_Å3": {"Sr": 16.6, "Cu": 9.9, "C": 7.3, "O": 17.5, "N": 14.1, "H": 2.7, "Cl": 30.5}}, "ground_state": {"method": "r²SCAN+rVV10", "program": "our DFT code", "energy_above_hull_meV_per_atom": 131, "magnetic_order": "ferromagnetic", "kind_of_order_is_decided_in_this_method": false}, "notes_on_the_results": {"notes": ["The remaining notes are on the crystal's structure and ground state.", "Its volume ends 5% smaller than in the measured structure from which it began. The calculation leaves out thermal and zero-point expansion.", "The magnetic order is undecided, since the lowest states are too close to rank with confidence."]}, "run_times": {"this_property": ["Our DFT code, r²SCAN+rVV10 single point with Bader charges (63 atoms, 72 k-points, spin-polarised): 2.3 min on 16 vCPUs (AMD EPYC)."]}}